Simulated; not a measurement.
{"formula": "Pd3Pb", "space_group": "Pm-3m", "property": "relaxed structure and ground state", "method": {"name": "rev-vdW-DF2", "program": "VASP 6.6.1", "in_general": "The crystal is relaxed with density functional theory in VASP, a plane-wave PAW code, using rev-vdW-DF2, a nonlocal van der Waals functional, with spin. DFT starts from a learned potential's guess (PET-MAD or PET-OMat) where that lies near the starting structure, and from the starting structure too where the guess goes far. A few collinear magnetic orders are tried wherever a moment survives, and the relaxation keeps the starting symmetry unless such an order lowers it. All this is at 0 K, for perfectly ordered crystals, without zero-point energy, spin–orbit coupling or a Hubbard U. VASP gives the energies, forces and stresses, and our own optimiser moves the atoms and the cell, with the stress corrected for the finite cutoff."}, "values": {"volume_Å3_per_atom": 16.98, "density_g_per_cm3": 12.87, "formation_energy_eV_per_atom": -0.283, "band_gap_eV": 0.0, "magnetic_order": "none"}, "structure": {"cell": {"a": 4.08}, "sites": [["Pd", "3c", 0, 0.5, 0.5], ["Pb", "1a", 0, 0, 0]], "relaxed_in": "rev-vdW-DF2", "starting_structure": "a measured one from the Crystallography Open Database", "before_relaxation": {"space_group": "Pm-3m", "cell": {"a": 4.014}, "sites": [["Pd", "3c", 0, 0.5, 0.5], ["Pb", "1a", 0, 0, 0]]}}, "measured": ["Measured at an unlisted temperature: a = 4.014 Å (Zeitschrift für Metallkunde 37, 137, 1946; COD 1538795). Cells that old were often given in kX units, and so may be 0.2% too short. The relaxed volume is 5.0% larger."], "notes_on_the_results": {"notes": ["Relaxed Pd₃Pb: space group Pm-3m, 4 atoms in the primitive cell, 16.98 Å³ per atom, 12.87 g/cm³", "Neighbours: Pd has 8 Pd at 2.88 Å and 4 Pb at 2.88 Å [cuboctahedron]. Pb has 12 Pd at 2.88 Å [cuboctahedron].", "Formation energy: −0.283 eV per atom, from fcc Pd (space group Fm-3m, ferromagnetic in rev-vdW-DF2, unlike the real metal) and fcc Pb (space group Fm-3m).", "Magnetism: no moments. No lower state came from starting with parallel spins.", "Band gap (rev-vdW-DF2): none, as the valence and conduction bands overlap, by at least 0.51 eV. The density of states at the Fermi level, averaged over about 0.1 eV, is 0.20 per eV per atom."]}, "run_times": {"this_calculation": ["VASP, rev-vdW-DF2 single point, 3 runs (4 atoms, light settings): from 19 s (5×5×5 k-mesh, spin-polarised) to 37 s (500 k-points, spin-polarised) on 16 vCPUs, summing to 78 s.", "The learned potential PET-OMat, finite-difference Hessian to precondition DFT's relaxation, 2 runs (4 atoms): 8 to 9 s each on 4 vCPUs (AMD EPYC).", "VASP, rev-vdW-DF2 relaxation, 2 runs (4 atoms, 3 steps): 59 s (1,458 k-points) and 65 s (250 k-points) on 16 vCPUs (AMD EPYC).", "VASP, rev-vdW-DF2 single point with band energies (4 atoms, 686 k-points, bands at 301 k-points): 70 s on 16 vCPUs (Intel Xeon).", "Together these used 74 vCPU-minutes."]}}